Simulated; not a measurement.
{"formula": "Hf4Al11Si", "space_group": "Pmmm", "property": "Bader charges", "method": {"name": "r²SCAN, with Bader's analysis of the density", "program": "our DFT code", "known_error": "In our tests on over 100 crystals, our DFT code's and VASP's mean charges of an element differed by 0.01 e in the median, and by about 0.3 e at most, in perchlorates, where our DFT code's match a calculation with all the electrons."}, "notes": ["Sites are numbered by element in the order of the structure's list, and are given only where an element's atoms differ by 0.05 e or more.", "A Bader charge is not an oxidation state: in a salt it's usually smaller, and in an alloy it also counts how the atoms share the space.", "Our own script averages the atoms' charges, and gives any maximum of the density on a bond between two like atoms of a non-metal or metalloid to those atoms.", "Electrons between the atoms, as in an electride, count as an atom's unless the density has a maximum there.", "The values leave out spin–orbit coupling."], "structure": {"cell": {"a": 3.944, "b": 3.983, "c": 16.962}, "sites": [["Hf", "2q", 0, 0, 0.1215], ["Hf", "2t", 0.5, 0.5, 0.385], ["Al", "1b", 0.5, 0, 0], ["Al", "1d", 0.5, 0, 0.5], ["Al", "1e", 0, 0.5, 0], ["Al", "2q", 0, 0, 0.3727], ["Al", "2r", 0, 0.5, 0.2511], ["Al", "2s", 0.5, 0, 0.2511], ["Al", "2t", 0.5, 0.5, 0.1243], ["Si", "1g", 0, 0.5, 0.5]], "relaxed_in": "r²SCAN", "starting_structure": "a calculated one, made by putting other elements into a structure from the Materials Project or the Crystallography Open Database and relaxing it with the learned potential PET-OMat"}, "values": {"mean_charges_e": {"Hf": 0.76, "Al": -0.13, "Si": -1.62}, "charges_of_unlike_sites_e": {"Hf1": 0.69, "Hf2": 0.83, "Al1": -0.29, "Al2": 0.31, "Al3": -0.29, "Al4": -0.08, "Al5": -0.13, "Al6": -0.15, "Al7": -0.23}, "mean_basin_volumes_Å3": {"Hf": 16.6, "Al": 16.2, "Si": 22.2}}, "ground_state": {"method": "r²SCAN", "program": "our DFT code", "energy_above_hull_meV_per_atom": 24, "magnetic_order": "none"}, "run_times": {"this_property": ["Our DFT code, r²SCAN single point with Bader charges (16 atoms, 324 k-points): 17 s on 16 vCPUs (AMD EPYC)."]}}